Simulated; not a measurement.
{"formula": "Mg6PdAg5", "space_group": "P2/m", "property": "relaxed structure and formation energy", "method": {"name": "r²SCAN", "program": "dft", "known_error": "On alloys and other crystals with few anions or none in our tests, it missed measured formation enthalpies by 0.05 eV per atom and volumes by 1.5% on average. Its competing phases and elements may have used any of our builds. Put on one zero, their energies agreed within 0.13 meV per atom in nine of ten, but about one magnetic run in fifty ended in another state."}, "notes": ["The hull is built from a list of measured and predicted phases of these elements, in the same method. Most of those were relaxed by a learned potential and then loosely by DFT, which in a few left the potential's cell as it was.", "In our tests the cohesive energies of 22 transition metals missed by 0.4 eV per atom on average, and a compound carries its elements' errors in proportion.", "The states at the Fermi level are averaged over about 0.1 eV.", "A label such as Mg1 counts that element's sites, in the structure's order.", "The formation energy is relative to hcp Mg, fcc Pd (ferromagnetic in r²SCAN, unlike the real metal; the moments lower that metal by about 10 meV per Pd atom) and fcc Ag."], "structure": {"cell": {"a": 4.614, "b": 6.61, "c": 7.301, "beta": 108.2}, "sites": [["Mg", "2i", 0, 0.241, 0], ["Mg", "4o", 0.3381, 0.2454, 0.6755], ["Pd", "1d", 0.5, 0, 0], ["Ag", "1e", 0.5, 0.5, 0], ["Ag", "2m", 0.1682, 0, 0.3371], ["Ag", "2n", 0.1684, 0.5, 0.3377]], "relaxed_in": "r²SCAN", "before_relaxation": {"source": "a calculated one from the Alexandria database", "space_group": "P2/m", "cell": {"a": 4.621, "b": 6.782, "c": 7.277, "beta": 107.77}, "sites": [["Mg", "2i", 0, 0.2403, 0], ["Mg", "4o", 0.3381, 0.2448, 0.6745], ["Pd", "1d", 0.5, 0, 0], ["Ag", "1e", 0.5, 0.5, 0], ["Ag", "2m", 0.1676, 0, 0.3365], ["Ag", "2n", 0.168, 0.5, 0.3373]]}}, "values": {"formation_energy_eV_per_atom": -0.295, "energy_above_hull_meV_per_atom": 1, "cohesive_energy_eV_per_atom": 2.69, "band_gap_eV": 0.0, "states_at_fermi_level_per_eV_per_atom": 0.29, "unenhanced_sommerfeld_coefficient_mJ_per_K2_per_mol_of_atoms": 0.69, "density_g_per_cm3": 6.21, "volume_Å3_per_atom": 17.63, "magnetic_order": "none", "dimensions_of_bonding": 3, "is_polar": false, "nearest_neighbours_Å": {"Mg–Pd": 2.77, "Mg–Ag": 2.81}, "neighbours": {"Mg1": "2 Pd at 2.80 Å, 6 Ag (2 at 2.83, 2 at 2.87 and 2 at 2.90 Å) and 5 Mg (1 at 3.19, 2 at 3.22 and 2 at 3.23 Å)", "Mg2": "1 Pd at 2.77 Å, 7 Ag at 2.81 to 2.88 Å and 6 Mg at 3.22 to 3.37 Å", "Pd": "8 Mg (4 at 2.77 and 4 at 2.80 Å) and 6 Ag (2 at 3.28, 2 at 3.29 and 2 at 3.30 Å)", "Ag1": "8 Mg (4 at 2.81 and 4 at 2.87 Å), 4 Ag (2 at 3.28 and 2 at 3.29 Å) and 2 Pd at 3.30 Å", "Ag2": "8 Mg (4 at 2.82, 2 at 2.83 and 2 at 2.85 Å), 4 Ag (1 at 3.22, 1 at 3.24 and 2 at 3.30 Å) and 2 Pd at 3.28 and 3.29 Å", "Ag3": "8 Mg (4 at 2.86, 2 at 2.88 and 2 at 2.90 Å) and 6 Ag at 3.21 to 3.30 Å"}, "lowest_mixture_of_other_formulas": [{"formula": "MgAg", "space_group": "Pm-3m", "share_of_atoms": 0.5, "formation_energy_eV_per_atom": -0.211, "structure_is_from": "the Materials Project"}, {"formula": "Mg3PdAg2", "space_group": "P4/mmm", "share_of_atoms": 0.5, "formation_energy_eV_per_atom": -0.381, "structure_is_from": "Alexandria"}], "energy_above_that_mixture_meV_per_atom": 1}, "notes_on_the_results": {"notes": ["DFT reaches this structure both by itself and after a learned potential has taken the relaxation's first steps. No distortion of lower symmetry was looked for, except any that an order of spins or orbitals brings, so the crystal may be unstable against one.", "The crystal's structure is within 0.1 Å of space group Cmmm.", "Another structure of this formula, one from Alexandria in space group P2/m, lies 4 meV per atom above the crystal, which counts as a tie, and has nearly the same volume.", "No lower state came from starting with parallel spins."]}, "run_times": {"relaxation_and_ground_state": ["The learned potential PET-MAD, first guess at the structure, which DFT may not use (12 atoms): 11 s on 4 vCPUs (AMD EPYC).", "r²SCAN single point, 3 runs (12 atoms): from 15 s (144 k-points, light settings) to 18 s (48 k-points, spin-polarised) on 4 vCPUs (AMD EPYC), summing to 50 s.", "r²SCAN single point, 2 runs (12 atoms, 144 k-points, spin-polarised, light settings): 9 to 12 s each on 16 vCPUs (AMD EPYC).", "r²SCAN relaxation, 5 runs (12 atoms): from 11 s (72 k-points, 8 steps) to 28 s (180 k-points, 10 steps) on 16 vCPUs (AMD EPYC), summing to 1.7 min.", "r²SCAN single point with band energies (12 atoms, 192 k-points, bands at 320 k-points): 19 s on 16 vCPUs (AMD EPYC).", "Together these used 42 vCPU-minutes."]}}